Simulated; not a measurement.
{"formula": "Sr2AgNpS5", "space_group": "Cmc2_1", "property": "relaxed structure and formation energy", "method": {"name": "r²SCAN", "program": "dft", "known_error": "On compounds of Pa to Cm in our tests, with or without rVV10, it missed over 50 measured formation enthalpies by 0.07 to 0.08 eV per atom and 147 volumes by 2.2% on average."}, "notes": ["A learned potential took the relaxation's first steps, and DFT finished it. No distortion of lower symmetry was looked for, except any that an order of spins or orbitals brings, so the crystal may be unstable against one.", "The values with spin–orbit coupling rest on a further run, with no atom moved and the spins started along c. All the others leave it out. With Pa to Cm we haven't tested the coupling's effect on the formation energy against measurement, and it can differ much between functionals and between programs.", "The hull is built from a list of measured and predicted phases of these elements, in the same method. Most of those were relaxed by a learned potential and then loosely by DFT, which in a few left the potential's cell as it was.", "In our tests the cohesive energies of 22 transition metals missed by 0.4 eV per atom on average, and a compound carries its elements' errors in proportion.", "In our tests the cohesive energies of Th to Cm missed by up to 1 eV per atom.", "A label such as Sr1 counts that element's sites, in the structure's order.", "Our list of phases has no other structure of this formula, so none was compared.", "A partly filled 5f shell has several states in r²SCAN, and a calculation can end in one that is up to 0.1 eV per atom above the lowest, with another gap and another ranking of the magnetic orders.", "The moments on neptunium are the spins alone, without the orbital moment, which opposes the spin and is usually as large or larger. The real moments on neptunium, and their order, may be quite different, or they may vanish.", "Neptunium has no stable isotope, so this crystal is radioactive.", "With spin–orbit coupling a gap in r²SCAN is usually too narrow, so it needn't be nearer the real one than the gap without.", "r²SCAN can choose the wrong magnetic order, or give one to a crystal that really has none."], "values": {"formation_energy_eV_per_atom": -1.697, "energy_above_hull_meV_per_atom": 69, "cohesive_energy_eV_per_atom": 4.54, "band_gap_eV": 0.55, "gap_is_direct": false, "least_direct_gap_eV": 0.56, "density_g_per_cm3": 5.14, "volume_Å3_per_atom": 24.43, "magnetic_order": "antiferromagnetic", "kind_of_order_is_decided_in_this_method": true, "net_moment_μB_per_formula_unit": 0.0, "formation_energy_with_spin_orbit_eV_per_atom": -1.701, "band_gap_with_spin_orbit_eV": 0.38, "dimensions_of_bonding": 3, "is_polar": true, "nearest_neighbours_Å": {"Ag–S": 2.45, "Np–S": 2.51, "Sr–S": 2.93}, "neighbours": {"Ag": "4 S (1 at 2.45, 2 at 2.50 and 1 at 2.63 Å) and 2 Np at 3.44 Å [AgS₄, with angles of 97, 98, 109 and 123°]", "Sr1": "8 S at 2.93 to 3.36 Å", "Sr2": "8 S at 2.93 to 3.62 Å", "Np": "6 S (1 at 2.51, 1 at 2.58 and 4 at 2.71 Å) and 2 Ag at 3.44 Å [NpS₆ octahedron, angles 82 to 98°]", "S1": "1 Ag at 2.45 Å and 4 Sr at 2.93 Å", "S2": "1 Np at 2.58 Å and 4 Sr (2 at 3.12 and 2 at 3.16 Å)", "S3": "1 Ag at 2.63 Å, 2 Np at 2.71 Å and 3 Sr (1 at 3.11 and 2 at 3.62 Å)", "S4": "2 Np at 2.71 Å (98° apart) and 3 Sr (1 at 3.09 and 2 at 3.25 Å)", "S5": "2 Ag at 2.50 Å, 1 Np at 2.51 Å and 2 Sr at 3.30 and 3.36 Å"}, "shortest_distances_of_other_pairs_Å": {"Ag–Sr": 3.91, "Sr–Np": 3.98}, "lowest_mixture_of_other_formulas": [{"formula": "Sr2Ag2NpS5", "space_group": "C2/m", "share_of_atoms": 0.556, "formation_energy_eV_per_atom": -1.611, "structure_is_by_analogy": true}, {"formula": "NpS3", "space_group": "P2_1/m", "share_of_atoms": 0.222, "formation_energy_eV_per_atom": -1.451, "structure_is_by_analogy": true}, {"formula": "SrS", "space_group": "Fm-3m", "share_of_atoms": 0.222, "formation_energy_eV_per_atom": -2.464, "structure_is_from": "the Materials Project"}], "energy_above_that_mixture_meV_per_atom": 69}, "structure": {"cell": {"a": 4.075, "b": 17.176, "c": 12.569}, "sites": [["Ag", "4a", 0, 0.0581, 0], ["Sr", "4a", 0, 0.3786, 0.129], ["Sr", "4a", 0, 0.3973, 0.7583], ["Np", "4a", 0, 0.2906, 0.4221], ["S", "4a", 0, 0.0036, 0.6754], ["S", "4a", 0, 0.1409, 0.4383], ["S", "4a", 0, 0.2036, 0.0642], ["S", "4a", 0, 0.218, 0.7807], ["S", "4a", 0, 0.4344, 0.385]], "relaxed_in": "r²SCAN", "before_relaxation": {"source": "a calculated one from the Alexandria database", "space_group": "Cmc2_1", "cell": {"a": 4.075, "b": 17.317, "c": 12.653}, "sites": [["Ag", "4a", 0, 0.0619, 0], ["Sr", "4a", 0, 0.3788, 0.1276], ["Sr", "4a", 0, 0.4027, 0.7652], ["Np", "4a", 0, 0.2877, 0.419], ["S", "4a", 0, 0.0035, 0.6731], ["S", "4a", 0, 0.1389, 0.4385], ["S", "4a", 0, 0.207, 0.0565], ["S", "4a", 0, 0.2219, 0.7799], ["S", "4a", 0, 0.4312, 0.3822]]}}, "notes_on_the_results": {"notes": ["Through its 4 S, Ag shares edges with 2 Sr and 2 Np, and corners with 2 Ag (Ag–S–Ag 109°) and 7 Sr. Through its 8 S, Sr1 shares faces with 3 Sr and 1 Np, edges with 3 Sr and 2 Np, and corners with 5 Ag, 4 Sr and 2 Np. Through its 8 S, Sr2 shares faces with 3 Sr, edges with 2 Ag, 3 Sr and 3 Np, and corners with 2 Ag, 4 Sr and 3 Np. Through its 6 S, Np shares a face with 1 Sr, edges with 2 Ag, 5 Sr and 2 Np, and corners with 5 Sr.", "The formation energy is relative to fcc Ag, fcc Sr (ferromagnetic in r²SCAN, unlike the real metal; the moments lower that metal by about 8 meV per Sr atom), α-Np and orthorhombic S₈.", "The band gap is indirect, from the zone-boundary point k = (0, 1, 0) to the zone-boundary point k = (0.5, 0.5, 0.5). The least direct gap lies at the zone-boundary point k = (0, 1, 0). r²SCAN puts the filled 5f levels of neptunium too high and the empty ones too low, so the real gap may be much wider than r²SCAN's. Here k is in the reciprocal axes of the conventional cell.", "Spin–orbit coupling changes the gap by at most a third, and on average narrows the direct gaps by under a third of the least one, so the bands are taken not to be inverted by it."]}, "run_times": {"relaxation_and_ground_state": ["The learned potential PET-OMat, first guess at the structure, which DFT may not use (18 atoms): 11 s on 4 vCPUs (AMD EPYC).", "r²SCAN single point, 2 runs (18 atoms): 1.7 min (81 k-points, light settings) and 2.6 min (24 k-points, spin-polarised) on 4 vCPUs (Intel Xeon).", "r²SCAN single point, 12 runs (spin-polarised): from 61 s (18 atoms, 80 k-points, light settings) to 3.8 min (36 atoms, 40 k-points, light settings) on 16 vCPUs (Intel Xeon), summing to 28 min.", "r²SCAN relaxation (18 atoms, 81 k-points, spin-polarised, 8 steps): 8.8 min on 16 vCPUs (Intel Xeon).", "r²SCAN single point with band energies, 3 runs (18 atoms, spin-polarised): from 72 s (24 k-points, bands at 11 k-points) to 4.2 min (120 k-points, bands at 113 k-points) on 16 vCPUs (Intel Xeon), summing to 8.1 min.", "r²SCAN+SOC single point with band energies, 2 runs (18 atoms, 24 k-points): 5.5 min (bands at 11 k-points) and 24 min (with a search for the band edges over many further k-points) on 16 vCPUs (Intel Xeon).", "Together these used 20 vCPU-hours."]}}